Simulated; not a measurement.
{"formula": "Bi", "space_group": "R-3m", "property": "sound speeds, the Debye temperature, and rough estimates of the thermal conductivity", "method": {"name": "Christoffel's equation for sound, starting from the crystal as relaxed in r²SCAN", "program": "dft", "run_in": "r²SCAN", "by_quantity": ["Debye temperature, longitudinal speed of sound, transverse speed of sound: r²SCAN, from the elastic constants"], "in_general": "The elastic constants, from strained cells in the ground state's own method, give the speeds and the Debye temperature. Cahill's model gives the conductivity of a glass, and Slack's formula a rough one for the crystal, with no scattering calculated and the anharmonicity guessed from Poisson's ratio. In our test on 51 measured crystals, with r²SCAN's elastic constants, Slack's was typically off by a factor of 2.6, either way. The ground state's own program gives the stresses. Our own scripts fit the elastic constants to them, and apply the published formulas.", "caveats": ["r²SCAN has no long-range dispersion forces, so any speed that rests on contacts between neutral layers, chains or molecules is unsure."]}, "notes": ["r²SCAN has no long-range dispersion forces, so any speed that rests on contacts between neutral layers, chains or molecules is unsure."], "structure": {"cell": {"a": 4.531, "c": 12.421}, "sites": [["Bi", "6c", 0, 0, 0.2314]], "relaxed_in": "r²SCAN", "starting_structure": "a measured one from the Crystallography Open Database"}, "values": {"longitudinal_sound_speed_of_a_polycrystal_in_km/s": 2.24, "shear_sound_speed_of_a_polycrystal_in_km/s": 1.21, "Debye_mean_of_the_sound_speeds_in_km/s": 1.27, "highest_sound_speed_in_any_direction_in_km/s": 2.84, "lowest_sound_speed_in_any_direction_in_km/s": 0.91, "acoustic_impedance_of_a_polycrystal_in_MRayl": 21.1, "Debye_temperature_from_the_elastic_constants_in_K": 114, "least_lattice_thermal_conductivity_at_300_K_by_Cahill's_model_in_W/(m_K)": 0.23, "lattice_thermal_conductivity_at_300_K_by_Slack's_formula_in_W/(m_K)": null}, "notes_on_the_results": {"notes": ["Sound, from the elastic constants by the DFT code's r²SCAN: in a polycrystal 2.24 km/s lengthwise and 1.21 in shear, from a bulk modulus of 28.8 GPa, a shear modulus of 13.9 GPa and a density of 9.43 g/cm³. Its acoustic impedance is 21.1 MRayl.", "The three waves' speeds in km/s are 2.77, 1.72 and 0.91 along a; 1.64, 1.11 and 1.11 along c. Over all directions they range from 0.91 to 2.84.", "Debye temperature: 114 K, from a mean speed of 1.27 km/s, which is over the single crystal's directions and weights the slowest waves most.", "Cahill's model gives 0.23 W/(m K) at 300 K for the conductivity that its lattice would have as a glass, which is roughly the least that it could have.", "In r²SCAN it is a metal, whose electrons carry and scatter heat, so Slack's estimate is left out."]}, "run_times": {"this_calculation": ["r²SCAN relaxation in a fixed cell for the elastic constants, 4 runs (2 atoms, 18×18×18 k-mesh, 4 steps): 37 to 41 s each on 16 vCPUs (AMD EPYC), summing to 2.6 min."]}}